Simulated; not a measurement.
{"formula": "PbHfS3", "space_group": "Pnma", "property": "Seebeck coefficient against doping and temperature", "of": {"carriers": "electrons"}, "method": {"name": "Boltzmann equation at a constant relaxation time, on r²SCAN's bands with spin–orbit coupling", "program": "The DFT code and BoltzTraP2 26.3.1", "known_error": "In our only tests with gaps over 1 eV in r²SCAN, on three oxides and TiCoSb, whose gaps reach 2.2 eV, it fell short of all 14 measured coefficients, typically by a third. Our checks add no k-points between the lines that a note describes, so a value can occasionally be off by several times what they show, above all where many bands cross near an edge, as in a supercell."}, "notes": ["Each mass is that of one parabolic band with as many electrons and the same conductivity or Seebeck coefficient.", "While one sign of carrier conducts, the coefficient depends on how the relaxation time changes with energy, and not on its length. The second set of values has scattering in proportion to the density of states, which in doped crystals missed measurements by more, nearly always falling short, and sometimes had the wrong sign.", "Doping only moves the Fermi level in the static crystal's bands, which is crude at 10²¹ per cm³. Phonon drag and polarons are left out, and whether the crystal can be so doped or so heated isn't calculated."], "caution": "Some of these results are doubtful; see the notes after them.", "structure": {"cell": {"a": 9.181, "b": 3.765, "c": 14.055}, "sites": [["Pb", "4c", 0.0249, 0.25, 0.1734], ["Hf", "4c", 0.1644, 0.25, 0.5492], ["S", "4c", 0.0107, 0.25, 0.3961], ["S", "4c", 0.1725, 0.25, 0.9911], ["S", "4c", 0.2696, 0.25, 0.7131]], "relaxed_in": "r²SCAN", "starting_structure": "a measured one from the Crystallography Open Database"}, "values": {"net_doping_per_cm3": [1e+18, 1e+19, 1e+20, 1e+21], "seebeck_coefficient_microvolt_per_K": {"300 K": [-575, -377, -188, -60], "600 K": [-666, -468, -273, -98], "900 K": [-709, -511, -314, -124]}, "seebeck_coefficient_with_scattering_by_density_of_states_microvolt_per_K": {"300 K": [-538, -339, -144, -49], "600 K": [-616, -418, -225, -84], "900 K": [-669, -471, -276, -104]}, "seebeck_coefficient_by_axis_microvolt_per_K": {"a": {"300 K": [-556, -358, -165, -37], "600 K": [-632, -434, -239, -71], "900 K": [-675, -477, -280, -96]}, "b": {"300 K": [-604, -406, -216, -73], "600 K": [-697, -499, -302, -111], "900 K": [-734, -536, -337, -138]}, "c": {"300 K": [null, null, -194, -24], "600 K": [-654, -456, -260, -66], "900 K": [-693, -495, -298, -111]}}, "conductivity_over_relaxation_time_1e18_per_ohm_m_s": {"300 K": [0.033, 0.33, 3.3, 31], "600 K": [0.032, 0.32, 3.2, 29], "900 K": [0.03, 0.3, 3.0, 27]}, "conductivity_over_relaxation_time_by_axis_1e18_per_ohm_m_s": {"a": {"300 K": [0.058, 0.58, 5.5, 32], "600 K": [0.046, 0.45, 4.3, 29], "900 K": [0.037, 0.36, 3.5, 26]}, "b": {"300 K": [0.038, 0.39, 4.2, 59], "600 K": [0.049, 0.49, 5.0, 58], "900 K": [0.052, 0.52, 5.3, 55]}, "c": {"300 K": [null, null, 0.13, 1.2], "600 K": [0.0013, 0.013, 0.12, 0.98], "900 K": [0.0011, 0.011, 0.11, 0.88]}}, "undoped_seebeck_coefficient_microvolt_per_K": {"900 K": -282}, "undoped_seebeck_coefficient_with_scattering_by_density_of_states_microvolt_per_K": {"900 K": -254}, "undoped_seebeck_coefficient_by_axis_microvolt_per_K": {"a": {"900 K": -314}, "b": {"900 K": -334}, "c": {"900 K": 677}}, "undoped_conductivity_over_relaxation_time_1e18_per_ohm_m_s": {"900 K": 0.00044}, "undoped_conductivity_over_relaxation_time_by_axis_1e18_per_ohm_m_s": {"a": {"900 K": 0.00052}, "b": {"900 K": 0.00074}, "c": {"900 K": 5.7e-05}}, "undoped_carriers_of_each_sign_per_cm3": {"900 K": 9200000000000000.0}, "fermi_level_above_the_conduction_band_bottom_eV": {"300 K": [-0.11, -0.05, 0.02, 0.17], "600 K": [-0.27, -0.16, -0.03, 0.16], "900 K": [-0.46, -0.28, -0.09, 0.15]}, "conductivity_mass_in_electron_masses": {"300 K": [0.86, 0.86, 0.86, 0.91], "600 K": [0.89, 0.89, 0.89, 0.96], "900 K": [0.94, 0.94, 0.95, 1.0]}, "seebeck_mass_in_electron_masses": {"300 K": [1.9, 1.9, 1.9, 2.0], "600 K": [1.9, 1.9, 1.9, 1.7], "900 K": [1.8, 1.8, 1.8, 1.6]}, "highest_power_factor_over_relaxation_time_1e10_W_per_m_K2_s": {"300 K": 14, "600 K": 33, "900 K": 47}, "doping_at_that_power_factor_per_cm3": {"300 K": 4e+20, "600 K": 5e+20, "900 K": 6e+20}, "seebeck_coefficient_at_that_power_factor_microvolt_per_K": {"300 K": -97, "600 K": -153, "900 K": -171}, "with_a_coefficient_of_at_least_100_microvolt_per_K": {"highest_power_factor_over_relaxation_time_1e10_W_per_m_K2_s": {"300 K": 14}, "doping_at_that_power_factor_per_cm3": {"300 K": 4e+20}, "seebeck_coefficient_at_that_power_factor_microvolt_per_K": {"300 K": -101}}, "gap_of_these_bands_eV": 1.64}, "ground_state": {"method": "r²SCAN", "program": "dft", "energy_above_hull_meV_per_atom": 0, "magnetic_order": "none"}, "notes_on_the_results": {"notes": ["The bands have a gap of 1.64 eV, against a gap of 1.73 eV without spin–orbit coupling.", "The sums count the calculated bands' states within 1.2 eV of the band edges, with BoltzTraP2's limit on the Fermi function's argument (fd._FD_XMAX) set to 60. For the second set, our script finds the mean squared velocity at each energy in bins of 0.005 meV, on up to eight randomly shifted k-meshes.", "BoltzTraP2 interpolated the bands from 675 k-points that symmetry leaves distinct, and misses further points near the edges by about 1 meV. The crystal's lattice planes lie up to 14.1 Å apart, so each k-point near a band edge was put on a line of 16 across the zone, at right angles to those planes. As a check, the sums were repeated with lines of half as many, and with a Fourier series that is smoother from one line to the next, each time with other random shifts. That changes the given tables of Seebeck coefficients and conductivities by 4% or less, with a coefficient's size taken as at least 86 μV/K and at most 500. Any that it changes by over 5%, or doesn't give, is null, as is an axis's coefficient wherever its conductivity is. So is any mass or power factor that rests on one, or itself changes by over 10%, or whose best doping isn't settled.", "The undoped values hang on the gap, and the coefficient above all on the assumption that electrons and holes have the same relaxation time. At 900 K they hold only for a perfect crystal, since a real one's defects can outnumber so few carriers. At 300 and 600 K so few carriers cross the gap that they aren't given.", "The values without an axis are for grains of all orientations side by side. It can conduct under 5% as well along c as it does at best, so the coefficient there is of little use.", "The highest power factor is sought among the dopings of 10¹⁷ to 10²¹ per cm³ that give the coefficient the carriers' own sign, and leave the Fermi level within 0.5 eV of the gap. At 300 K its coefficient is under 100 μV/K in size, so the carriers' own conduction of heat would leave a poor thermoelectric.", "The remaining notes are on the crystal's structure and ground state.", "Spin–orbit coupling narrows the gap in r²SCAN little, if at all. In our tests on such compounds of Pb, Bi or Po, that gap was typically 20 to 30% narrower than HSE06's, which may itself be too wide."]}, "run_times": {"this_property": ["r²SCAN+SOC single point with band energies, 3 runs (20 atoms, 20 k-points): from 35 s (bands at 24 k-points) to 2.7 min (bands at 140 k-points) on 16 vCPUs (Intel Xeon), summing to 5.0 min.", "r²SCAN+SOC single point with band energies, 3 runs (20 atoms, 20 k-points, bands at 148 k-points): 4.0 to 5.5 min each on 16 vCPUs (Intel Xeon), summing to 14 min.", "BoltzTraP2, band interpolation and Boltzmann transport, 3 runs (20 atoms, 18 bands): from 8 s (359 irreducible k-points) to 18 s (675 irreducible k-points) on 4 vCPUs (Intel Xeon), summing to 41 s.", "Together these used 5.0 vCPU-hours."]}}